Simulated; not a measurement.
{"formula": "Pa2PuO7", "space_group": "R-3m", "property": "effective masses", "method": {"name": "r²SCAN without spin–orbit coupling or phonons, as the bare bands' conductivity masses, averaged over each edge's carriers at 300 K", "program": "The DFT code and BoltzTraP2 26.3.1"}, "notes": ["A carrier's mass is the harmonic mean over directions.", "The distance to the next band is the least at one k-point, among the states within 0.1 eV of the edge.", "The masses are averaged over magnetic domains.", "The moments are held in their order, which a real crystal may have lost at 300 K. Another order, even of nearly the same energy, can halve or double a heavy mass.", "Values are capped at 50 mₑ. A heavier mass is only rough, and the interpolation's noise can make it far too light.", "In reality an actinide's 5f bands are much changed by spin–orbit coupling and by correlation, which are left out, so the figures for any edge that is made of them are only a rough guide.", "The remaining notes are on the crystal's structure and ground state.", "Few compounds of Pa have been made, so a missing competing phase is likelier than usual.", "A partly filled 5f shell has several states in r²SCAN, and a calculation can end in one that is up to 0.1 eV per atom above the lowest, with another gap and another ranking of the magnetic orders.", "r²SCAN puts the filled 5f levels of plutonium too high and the empty ones too low, so the real gap may be much wider than r²SCAN's, as it was by 1.5 to 2 eV in our tests of three dioxides.", "r²SCAN can choose the wrong magnetic order, or give one to a crystal that really has none."], "caution": "Some of these results are doubtful; see the notes after them.", "values": {"electron_mass_mₑ": 7.0, "electron_masses_by_direction_mₑ": {"in the ab plane": 4.7, "along c": "over 50"}, "electron_density_of_states_mass_mₑ": 8.7, "effective_density_of_conduction_states_at_300_K_per_cm3": 6.4e+20, "distance_to_the_next_conduction_band_of_its_spin_eV": 0.14, "hole_mass_mₑ": 5.3, "hole_masses_by_direction_mₑ": {"in the ab plane": 3.5, "along c": "over 50"}, "hole_density_of_states_mass_mₑ": 6.6, "effective_density_of_valence_states_at_300_K_per_cm3": 4.2e+20, "distance_to_the_next_valence_band_of_its_spin_eV": 0.24}, "structure": {"cell": {"a": 3.86, "c": 31.298}, "sites": [["Pa", "6c", 0, 0, 0.4333], ["Pu", "3a", 0, 0, 0], ["O", "3b", 0, 0, 0.5], ["O", "6c", 0, 0, 0.0731], ["O", "6c", 0, 0, 0.2212], ["O", "6c", 0, 0, 0.3583]], "relaxed_in": "r²SCAN", "starting_structure": "a calculated one from the Alexandria database"}, "ground_state": {"method": "r²SCAN", "program": "dft", "energy_above_hull_meV_per_atom": 3, "magnetic_order": "antiferromagnetic"}, "notes_on_the_results": {"notes": ["Electrons: 4.70 mₑ in the ab plane and 2000 along c, with a harmonic mean of 7.04. Their density-of-states mass, with all bands and valleys, is 8.70 mₑ. At the edge's own wavevector, the next band of its spin lies 0.24 eV higher. Among the states within 0.1 eV of the edge, that vertical distance falls to about 0.14 eV.", "Holes: 3.54 mₑ in the ab plane and 170 along c, with a harmonic mean of 5.26. Their density-of-states mass, with all bands and valleys, is 6.55 mₑ. At the edge's own wavevector, the next band of its spin lies 0.48 eV lower. Among the states within 0.1 eV of the edge, that vertical distance falls to about 0.24 eV.", "The gap of these bands, 1.14 eV, is well under HSE06's, 2.91, so their edges may be other states than the real ones, or have other shapes.", "The magnetic cell is twice as large as the crystal's primitive cell. That folds the bands, so the next band can be the same one, brought from another wavevector.", "The remaining notes are on the crystal's structure and ground state.", "The ground state's moments on plutonium are the spins alone, without the orbital moments that spin–orbit coupling brings. The real moments on plutonium, and their order, may be quite different, or they may vanish.", "A distortion to a lower symmetry strains the crystal by up to 0.4% and shifts atoms by up to 0.02 Å, which is averaged out in the structure that is given."], "on_the_method": {"known_error": "We have no test on magnets or on bands as narrow as its electrons' and holes', whose masses depend strongly on the functional, and whose real carriers often hop as small polarons."}}, "run_times": {"this_property": ["r²SCAN single point with band energies, 5 runs (20 atoms, 150 k-points, spin-polarised): from 2.9 min (bands at 98 k-points) to 5.7 min (bands at 303 k-points) on 16 vCPUs, summing to 21 min.", "BoltzTraP2, band interpolation and Boltzmann transport (20 atoms, 8 bands, 583 irreducible k-points): 8 s on 4 vCPUs (AMD EPYC).", "Together these used 5.7 vCPU-hours."]}}